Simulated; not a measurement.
{"formula": "Ac5Pd2O12", "space_group": "C2/m", "property": "relaxed structure and formation energy", "method": {"name": "r²SCAN", "program": "dft", "known_error": "On oxides and halides in our tests, it missed measured formation enthalpies by 0.07 eV per atom and volumes by 1% on average."}, "notes": ["A learned potential took the relaxation's first steps, and DFT finished it. No distortion of lower symmetry was looked for, except any that an order of spins or orbitals brings, so the crystal may be unstable against one.", "The values with spin–orbit coupling rest on a further run, with no atom moved and the spins started along c. All the others leave it out.", "The hull is built from a list of measured and predicted phases of these elements, in the same method. Most of those were relaxed by a learned potential and then loosely by DFT, which in a few left the potential's cell as it was.", "In our tests the cohesive energies of 22 transition metals missed by 0.4 eV per atom on average, and a compound carries its elements' errors in proportion.", "The states at the Fermi level are averaged over about 0.1 eV.", "A label such as Ac1 counts that element's sites, in the structure's order.", "The formation energy is relative to fcc Pd (ferromagnetic in r²SCAN, unlike the real metal; the moments lower that metal by about 10 meV per Pd atom), fcc Ac and O₂ molecules.", "Our list of phases has no other structure of this formula, so none was compared.", "Actinium has no stable isotope, so this crystal is radioactive.", "Without a U, r²SCAN can turn an insulating oxide or halide with moments into a metal.", "r²SCAN can give a metal moments that are too large, or that the real one lacks, and can choose the wrong order."], "values": {"formation_energy_eV_per_atom": -2.591, "energy_above_hull_meV_per_atom": 14, "cohesive_energy_eV_per_atom": 5.74, "band_gap_eV": 0.0, "states_at_fermi_level_per_eV_per_atom": 0.4, "unenhanced_sommerfeld_coefficient_mJ_per_K2_per_mol_of_atoms": 0.93, "density_g_per_cm3": 8.07, "volume_Å3_per_atom": 16.68, "magnetic_order": "ferromagnetic", "kind_of_order_is_decided_in_this_method": true, "net_moment_μB_per_formula_unit": 1.0, "formation_energy_with_spin_orbit_eV_per_atom": -2.594, "band_gap_with_spin_orbit_eV": 0.0, "states_at_fermi_level_with_spin_orbit_per_eV_per_atom": 0.47, "dimensions_of_bonding": 3, "is_polar": false, "nearest_neighbours_Å": {"Pd–O": 1.99, "Ac–O": 2.49}, "neighbours": {"Pd": "6 O (2 at 1.99, 2 at 2.00 and 2 at 2.05 Å) [PdO₆ octahedron, angles 79 to 100°]", "Ac1": "6 O (4 at 2.50 and 2 at 2.69 Å) [AcO₆ octahedron, angles 76 to 104°]", "Ac2 and Ac3": "7 O at 2.49 to 2.60 Å", "O1": "2 Pd at 2.00 Å (99° apart) and 1 Ac at 2.69 Å", "O2": "2 Pd at 2.05 Å (101° apart) and 2 Ac at 2.56 and 2.57 Å", "O3": "4 Ac (1 at 2.50, 1 at 2.52 and 2 at 2.53 Å)", "O4": "1 Pd at 1.99 Å and 3 Ac (1 at 2.49, 1 at 2.59 and 1 at 2.60 Å)"}, "shortest_distances_of_other_pairs_Å": {"Pd–Pd": 3.05, "Pd–Ac": 3.56, "Ac–Ac": 3.85}, "lowest_mixture_of_other_formulas": [{"formula": "Ac2O2(O2)", "space_group": "C2/m", "share_of_atoms": 0.513, "formation_energy_eV_per_atom": -3.087, "structure_is_by_analogy": true}, {"formula": "Ac2Pd2O5", "space_group": "P4_2/m", "share_of_atoms": 0.296, "formation_energy_eV_per_atom": -2.362, "structure_is_by_analogy": true}, {"formula": "Ac4Pd6O19", "space_group": "I23", "share_of_atoms": 0.191, "formation_energy_eV_per_atom": -1.685, "structure_is_from": "Alexandria"}], "energy_above_that_mixture_meV_per_atom": 14}, "structure": {"cell": {"a": 13.334, "b": 6.23, "c": 7.981, "beta": 107.04}, "sites": [["Pd", "4g", 0, 0.2448, 0], ["Ac", "2c", 0, 0, 0.5], ["Ac", "4i", 0.3054, 0, 0.161], ["Ac", "4i", 0.3108, 0, 0.6459], ["O", "4i", -0.0002, 0, 0.1625], ["O", "4i", 0.4983, 0, 0.162], ["O", "8j", 0.1543, 0.2479, 0.5792], ["O", "8j", 0.1563, 0.2588, 0.077]], "relaxed_in": "r²SCAN", "before_relaxation": {"source": "a calculated one from the Alexandria database", "space_group": "C2/m", "cell": {"a": 13.398, "b": 6.297, "c": 7.992, "beta": 107.09}, "sites": [["Pd", "4g", 0, 0.2452, 0], ["Ac", "2c", 0, 0, 0.5], ["Ac", "4i", 0.3055, 0, 0.1613], ["Ac", "4i", 0.3097, 0, 0.6458], ["O", "4i", 0, 0, 0.1653], ["O", "4i", 0.4986, 0, 0.1649], ["O", "8j", 0.1539, 0.2477, 0.5784], ["O", "8j", 0.1584, 0.2602, 0.0781]]}}, "notes_on_the_results": {"notes": ["Through its 6 O, Pd shares edges with 2 Pd and 4 Ac, and corners with 4 Ac. Through its 6 O, Ac1 shares edges with 2 Ac, and corners with 4 Pd and 8 Ac (Ac–O–Ac 121 to 123°). Through its 7 O, Ac2 shares edges with 2 Pd and 6 Ac, and corners with 2 Pd and 3 Ac. Through its 7 O, Ac3 shares edges with 2 Pd and 7 Ac, and corners with 3 Ac.", "The relaxed crystal is itself among the listed phases, one from Alexandria."]}, "run_times": {"relaxation_and_ground_state": ["The learned potential PET-MAD, first guess at the structure, which DFT may not use (19 atoms): 14 s on 4 vCPUs (Intel Xeon).", "r²SCAN single point, 3 runs (19 atoms): from 63 s (36 k-points, spin-polarised) to 8.7 min (300 k-points, spin-polarised) on 4 vCPUs, summing to 16 min.", "r²SCAN single point, 8 runs (light settings): from 23 s (19 atoms, 96 k-points) to 3.5 min (19 atoms, 96 k-points, spin-polarised) on 16 vCPUs (Intel Xeon), summing to 13 min.", "r²SCAN relaxation (19 atoms, 135 k-points, spin-polarised, 7 steps): 41 s on one H100 GPU.", "r²SCAN relaxation (19 atoms, 135 k-points, 4 steps): 47 s on 16 vCPUs (AMD EPYC).", "r²SCAN single point with band energies (19 atoms, 300 k-points, bands at 206 k-points, spin-polarised): 1.8 min on 16 vCPUs (AMD EPYC).", "r²SCAN single point with band energies (19 atoms, 300 k-points, bands at 67 k-points, spin-polarised): 19 s on one H100 GPU.", "r²SCAN single point with band energies (19 atoms, 300 k-points, bands at 30 k-points, spin-polarised): 7.1 min on 4 vCPUs (Intel Xeon 6975P-C).", "r²SCAN single point with density of states (19 atoms, 75 k-points, 600-point k-mesh for the density of states, spin-polarised): 16 s on one H100 GPU.", "r²SCAN+SOC single point with density of states (19 atoms, 75 k-points, 600-point k-mesh for the density of states): 46 s on one H100 GPU.", "Together these used 5.8 vCPU-hours and 2.0 min of an H100."]}}